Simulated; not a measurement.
{"formula": "AuAsS", "space_group": "Pca2_1", "property": "relaxed structure and formation energy", "method": {"name": "r²SCAN+rVV10", "program": "dft", "known_error": "On layered crystals in our tests, it missed measured formation enthalpies by 0.08 eV per atom and volumes by 1.9% on average. Its competing phases and elements may have used one too. Put on one zero, their energies agreed within 0.13 meV per atom in nine of ten, but about one magnetic run in fifty ended in another state."}, "notes": ["A learned potential took the relaxation's first steps, and DFT finished it. No distortion of lower symmetry was looked for, except any that an order of spins or orbitals brings, so the crystal may be unstable against one.", "The values with spin–orbit coupling rest on a further run, with no atom moved. All the others leave it out.", "The hull is built from a list of measured and predicted phases of these elements, in the same method. Most of those were relaxed by a learned potential and then loosely by DFT, which in a few left the potential's cell as it was.", "In our tests the cohesive energies of 22 transition metals missed by 0.4 eV per atom on average, and a compound carries its elements' errors in proportion.", "The formation energy is relative to fcc Au, grey As and orthorhombic S₈."], "caution": "Some of these results are doubtful; see the notes after them.", "values": {"formation_energy_eV_per_atom": -0.103, "energy_above_hull_meV_per_atom": 5, "cohesive_energy_eV_per_atom": 3.42, "band_gap_eV": 0.52, "gap_is_direct": false, "least_direct_gap_eV": 0.87, "density_g_per_cm3": 7.7, "volume_Å3_per_atom": 21.86, "magnetic_order": "none", "formation_energy_with_spin_orbit_eV_per_atom": -0.111, "band_gap_with_spin_orbit_eV": 0.52, "least_direct_gap_with_spin_orbit_eV": 0.78, "dimensions_of_bonding": 2, "is_polar": true, "nearest_neighbours_Å": {"As–S": 2.27, "Au–S": 2.44}, "neighbours": {"Au": "2 S at 2.44 and 2.45 Å and 3 As (1 at 2.47, 1 at 2.48 and 1 at 3.29 Å) [AuS₂As₂ square, angles 86 to 94°; 1 more As at 3.54 Å]", "As": "1 S at 2.27 Å and 3 Au (1 at 2.47, 1 at 2.48 and 1 at 3.29 Å)", "S": "1 As at 2.27 Å and 2 Au at 2.44 and 2.45 Å"}, "lowest_mixture_of_other_formulas": [{"formula": "As4S4", "space_group": "P2_1/c", "share_of_atoms": 0.667, "formation_energy_eV_per_atom": -0.163, "structure_is_from": "the Materials Project"}, {"formula": "Au", "share_of_atoms": 0.333}], "energy_above_that_mixture_meV_per_atom": 5}, "structure": {"cell": {"a": 7.948, "b": 5.825, "c": 5.666}, "sites": [["Au", "4a", 0.0016, 0.2494, 0], ["As", "4a", 0.0988, 0.1393, 0.4011], ["S", "4a", 0.0871, 0.6406, 0.1033]], "relaxed_in": "r²SCAN+rVV10", "before_relaxation": {"source": "a calculated one from the Alexandria database", "space_group": "Pca2_1", "cell": {"a": 8.489, "b": 5.896, "c": 5.722}, "sites": [["Au", "4a", 0.0029, 0.2501, 0], ["As", "4a", 0.0952, 0.1386, 0.4027], ["S", "4a", 0.0815, 0.6418, 0.1033]]}}, "notes_on_the_results": {"notes": ["With a gap as narrow as this crystal's, r²SCAN+rVV10 can put the wrong valley lowest, as it does in Ge.", "The strongest bonds, judged by their lengths, form layers, and the shortest contact between those is Au–As at 3.29 Å.", "Learned potentials relaxed some other structures of this formula and put them higher, and DFT didn't calculate them. The nearest is in space group Pnma, and is estimated to lie about 140 meV per atom higher.", "The relaxed crystal is itself among the listed phases, one from Alexandria.", "No moments survive from a start with parallel spins.", "The band gap is indirect, from a point near k = (0, 0, 0.29) to a point near k = (0, 0.5, 0.32). The least direct gap lies at a point near k = (0, 0.41, 0.3). Here k is in the reciprocal axes of the conventional cell.", "At its size, the gap in r²SCAN+rVV10 is typically 20 to 40% too narrow, by our tests, and can be under half the real one."]}, "run_times": {"relaxation_and_ground_state": ["The learned potential PET-MAD, first guess at the structure, which DFT may not use (12 atoms): 16 s on 4 vCPUs (AMD EPYC).", "r²SCAN+rVV10 single point, 3 runs (12 atoms): from 13 s (54 k-points) to 27 s (192 k-points) on 4 vCPUs (AMD EPYC), summing to 57 s.", "r²SCAN+rVV10 relaxation, 2 runs (12 atoms): 11 s (150 k-points, 2 steps) and 18 s (72 k-points, 8 steps) on 16 vCPUs (AMD EPYC).", "r²SCAN+rVV10 single point with band energies (12 atoms, 96 k-points, bands at 116 k-points): 15 s on 16 vCPUs (AMD EPYC).", "r²SCAN+rVV10 single point with band energies, 5 runs (12 atoms, 96 k-points): from 16 s (bands at 10 k-points) to 23 s (bands at 22 k-points) on 4 vCPUs (AMD EPYC), summing to 93 s.", "r²SCAN+rVV10+SOC single point with band energies (12 atoms, 54 k-points, bands at 17 k-points): 24 s on 16 vCPUs (AMD EPYC).", "Together these used 29 vCPU-minutes."]}}